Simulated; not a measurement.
{"formula": "Li4CrSbO6", "space_group": "C2", "property": "Bader charges", "method": {"name": "r²SCAN+U (U = 1 eV on Cr), with Bader's analysis of the density", "program": "our DFT code", "known_error": "In our tests on over 100 crystals, our DFT code's and VASP's mean charges of an element differed by 0.01 e in the median, and by about 0.3 e at most, in perchlorates, where our DFT code's match a calculation with all the electrons."}, "notes": ["A Bader charge is not an oxidation state: in a salt it's usually smaller, and in an alloy it also counts how the atoms share the space.", "Our own script averages the atoms' charges, and gives any maximum of the density on a bond between two like atoms of a non-metal or metalloid to those atoms.", "The values leave out spin–orbit coupling.", "The remaining notes are on the crystal's structure and ground state.", "In our tests on oxides, the gap in r²SCAN with a U missed measured ones by 0.5 eV on average, and was about as often too wide as too narrow.", "r²SCAN+U can choose the wrong magnetic order, or give one to a crystal that really has none."], "values": {"mean_charges_e": {"Li": 0.9, "Cr": 1.83, "Sb": 3.0, "O": -1.41}, "mean_basin_volumes_Å3": {"Li": 3.0, "Cr": 7.6, "Sb": 8.7, "O": 13.6}}, "structure": {"cell": {"a": 5.131, "b": 8.875, "c": 5.121, "beta": 109.59}, "sites": [["Li", "2a", 0, 0, 0], ["Li", "2a", 0, 0.3186, 0], ["Li", "2a", 0, 0.6728, 0], ["Li", "2b", 0, 0.1613, 0.5], ["Cr", "2b", 0, 0.8293, 0.5], ["Sb", "2b", 0, 0.4952, 0.5], ["O", "4c", 0.2235, 0.661, 0.7329], ["O", "4c", 0.2455, 0.4857, 0.272], ["O", "4c", 0.2475, 0.8391, 0.2695]], "relaxed_in": "r²SCAN+U (U = 1 eV on Cr)", "starting_structure": "a calculated one from the Open Quantum Materials Database"}, "ground_state": {"method": "r²SCAN+U", "program": "our DFT code", "energy_above_hull_meV_per_atom": 0, "magnetic_order": "antiferromagnetic"}, "run_times": {"this_property": ["Our DFT code, r²SCAN+U single point with Bader charges (24 atoms, 180 k-points, spin-polarised): 65 s on 16 vCPUs (Intel Xeon)."]}}